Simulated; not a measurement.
{"formula": "ReB2", "space_group": "P6_3/mmc", "property": "relaxed structure and ground state", "method": {"name": "PBE0", "program": "dft", "in_general": "The crystal is relaxed with density functional theory in a plane-wave PAW code, using PBE0, a hybrid functional with a quarter of exact exchange, with spin. DFT starts from a learned potential's guess (PET-MAD or PET-OMat) where that lies near the starting structure, and from the starting structure too where the guess goes far. A few collinear magnetic orders are tried wherever a moment survives, and the relaxation keeps the starting symmetry unless such an order lowers it. All this is at 0 K, for perfectly ordered crystals, without zero-point energy, spin–orbit coupling, a Hubbard U or long-range dispersion forces. Here r²SCAN relaxes each crystal first and searches its magnetic orders. PBE0 then relaxes it again on a coarser k-mesh, and its energy is corrected to the usual mesh by the change that r²SCAN shows between the two. In HSE06, where we tested it, that leaves an error of about 2 meV per atom in an insulator, and up to 20 in a metal. Where both functionals give a crystal no moments and a gap of over 0.15 eV, and r²SCAN shows that the coarser mesh displaces its structure, that is corrected in the same way."}, "notes": ["PBE0 began from r²SCAN's result, and ran on a coarser k-mesh. Its energy is corrected to the usual mesh by the change that r²SCAN shows between the two, which in a metal leaves it uncertain by 5 to 20 meV per atom."], "structure": {"cell": {"a": 2.888, "c": 7.447}, "sites": [["Re", "2c", "1/3", "2/3", 0.25], ["B", "4f", "1/3", "2/3", 0.5483]], "relaxed_in": "PBE0", "starting_structure": "a measured one from the Crystallography Open Database", "before_relaxation": {"space_group": "P6_3/mmc", "cell": {"a": 2.9, "c": 7.478}, "sites": [["Re", "2c", "1/3", "2/3", 0.25], ["B", "4f", "1/3", "2/3", 0.548]]}}, "values": {"volume_Å3_per_atom": 8.96, "density_g_per_cm3": 12.83, "formation_energy_eV_per_atom": -0.503, "band_gap_eV": 0.0, "magnetic_order": "none"}, "measured": ["Measured at an unlisted temperature: a = 2.900 Å and c = 7.478 Å (Acta Crystallographica, 1962; COD 2310090). The relaxed volume is 1.2% smaller. In the measured cell, the relaxed fractional coordinates put every atom within 0.01 Å of its measured place."], "notes_on_the_results": {"notes": ["Relaxed ReB₂: space group P6_3/mmc, 6 atoms in the primitive cell, 8.96 Å³ per atom, 12.83 g/cm³", "Neighbours: Re has 8 B (2 at 2.22 and 6 at 2.24 Å) and 6 Re at 2.89 Å. B has 3 B at 1.82 Å and 4 Re (1 at 2.22 and 3 at 2.24 Å).", "Formation energy: −0.503 eV per atom, from hcp Re (space group P6_3/mmc) and α-rhombohedral B (space group R-3m).", "Magnetism: no moments. No lower state with moments came from a search in r²SCAN, or from a start with high spins in PBE0.", "r²SCAN had relaxed the crystal to 9.07 Å³ per atom.", "Band gap (PBE0): none, so it is a metal."]}, "run_times": {"this_calculation": ["r²SCAN single point, 7 runs (6 atoms): from 1 s (324 k-points) to 9 s (720 k-points, spin-polarised, light settings) on 4 vCPUs (AMD EPYC), summing to 39 s.", "r²SCAN relaxation, 2 runs (6 atoms): 12 s (2,023 k-points, 4 steps) and 16 s (845 k-points, 5 steps) on 4 vCPUs (AMD EPYC).", "PBE0 single point, 3 runs (6 atoms, 324 k-points): from 56 s (spin-polarised) to 64 s on 16 vCPUs, summing to 3.0 min.", "PBE0 relaxation (6 atoms, 324 k-points, 5 steps): 35 s on 16 vCPUs (AMD EPYC).", "Together these used 61 vCPU-minutes."]}}